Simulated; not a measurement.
{"formula": "NaBaH", "space_group": "P4/nmm", "property": "Bader charges", "method": {"name": "r²SCAN+rVV10, with Bader's analysis of the density", "program": "our DFT code", "known_error": "In our tests on over 100 crystals, our DFT code's and VASP's mean charges of an element differed by 0.01 e in the median, and by about 0.3 e at most, in perchlorates, where our DFT code's match a calculation with all the electrons."}, "notes": ["A Bader charge is not an oxidation state: in a salt it's usually smaller, and in an alloy it also counts how the atoms share the space.", "Our own script averages the atoms' charges, and gives any maximum of the density on a bond between two like atoms of a non-metal or metalloid to those atoms.", "Electrons between the atoms, as in an electride, count as an atom's unless the density has a maximum there."], "values": {"mean_charges_e": {"Na": -0.36, "Ba": 1.15, "H": -0.78}, "mean_basin_volumes_Å3": {"Na": 49.3, "Ba": 38.2, "H": 14.7}}, "structure": {"origin_choice": 2, "cell": {"a": 4.486, "c": 10.165}, "sites": [["Na", "2c", 0.25, 0.25, 0.4181], ["Ba", "2c", 0.25, 0.25, 0.8631], ["H", "2a", 0.75, 0.25, 0]], "relaxed_in": "r²SCAN+rVV10", "starting_structure": "a calculated one, made by putting other elements into a structure from the Materials Project or the Crystallography Open Database and relaxing it with the learned potential PET-OMat"}, "ground_state": {"method": "r²SCAN+rVV10", "program": "our DFT code", "energy_above_hull_meV_per_atom": 5, "magnetic_order": "none"}, "notes_on_the_results": {"notes": ["The remaining notes are on the crystal's structure and ground state.", "The crystal's relaxation began in space group C2/m with 6 atoms in the primitive cell, and ended within 0.03 Å of the higher symmetry of space group P4/nmm."]}, "run_times": {"this_property": ["Our DFT code, r²SCAN+rVV10 single point with Bader charges (6 atoms, 432 k-points): 22 s on 4 vCPUs (Intel Xeon)."]}}